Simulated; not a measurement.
{"formula": "TiWB", "space_group": "Cmcm", "property": "plasma frequency and Fermi velocity", "method": {"name": "r²SCAN", "program": "The DFT code and BoltzTraP2 26.3.1", "known_error": "In our tests on 28 metals, its plasma frequencies missed the measured ones by 13% in the median and were mostly too high, most of all in the magnets Fe and FeSn, at 1.7 and 2.6 times the measured."}, "notes": ["BoltzTraP2 interpolated the bands from 440 irreducible k-points. The sums over the Fermi surface are at 300 K, without spin–orbit coupling. The plasma frequency is Drude's, unscreened. All electrons are taken to have one mean free path λ, which isn't calculated. Correlations that make electrons heavier are left out."], "structure": {"cell": {"a": 3.221, "b": 14.758, "c": 3.094}, "sites": [["Ti", "4c", 0, 0.0854, 0.25], ["W", "4c", 0, 0.2998, 0.25], ["B", "4c", 0, 0.4675, 0.25]], "relaxed_in": "r²SCAN", "starting_structure": "a calculated one from the Alexandria database"}, "values": {"plasma_frequency_eV": 4.69, "rms_fermi_velocity_1e5_m_per_s": 4.83, "resistivity_times_mean_free_path_1e-16_ohm_m2": 11.4, "lowest_plasma_frequency_eV": 3.02, "highest_plasma_frequency_eV": 5.81, "resistivity_times_mean_free_path_along_best_axis_1e-16_ohm_m2": 7.6, "resistivity_times_mean_free_path_along_worst_axis_1e-16_ohm_m2": 26.0}, "ground_state": {"method": "r²SCAN", "program": "dft", "energy_above_hull_meV_per_atom": 7, "magnetic_order": "none"}, "notes_on_the_results": {"notes": ["The plasma frequency is 5.81 eV along c, 4.80 along a and 3.02 along b, with a root mean square of 4.69. On their own k-mesh, these sums have 0.44 states per eV and atom at the Fermi level.", "The resistivity times λ is 7.60 × 10⁻¹⁶ Ω m² along c, 10.8 along a and 26.0 along b, with a harmonic mean of 11.4."]}, "run_times": {"this_property": ["r²SCAN single point with band energies, 2 runs (6 atoms, 576 k-points): 10 s (bands at 192 k-points) and 14 s (bands at 320 k-points) on 4 vCPUs (AMD EPYC).", "r²SCAN single point with band energies (6 atoms, 576 k-points, bands at 440 k-points): 7 s on 16 vCPUs (AMD EPYC).", "BoltzTraP2, band interpolation and Boltzmann transport, 2 runs (6 atoms, 5 bands): 5 s (192 irreducible k-points) and 5 s (440 irreducible k-points) on 4 vCPUs (AMD EPYC).", "Together these used 4.1 vCPU-minutes."]}}